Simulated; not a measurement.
{"material": "amorphous Si₉₂H₈ at 2.391 g/cm³", "family": "covalent amorphous films", "design": {"base": "Si", "second": "H", "second_percent": 8, "third": null, "third_percent": 0, "fourth": null, "fourth_percent": 0, "packing": 104}, "nominal_atomic_percent": {"H": 8.0, "Si": 92.0}, "method": "One cell of this glass, which learned potentials quenched from the melt and DFT then relaxed. One cell's values scatter about the glass's. Springs hindered gas molecules from forming while it was hot, and where there is Si they also hinder any O from bonding to C or H. The density is an input. So fast a quench leaves far more dangling bonds than a real film has, and the composition may really crystallise or unmix. VASP then calculated the cells in r²SCAN+rVV10 at one k-point, without spin. A cell counts as relaxed if no force is over 0.15 eV/Å. A learned potential proposes how the ions follow a strain or a field, and directions in which it slides are pinned. That can leave one cell's modulus a fifth too high. The moduli are Voigt's averages, an upper bound. Neighbours are counted within 0.4 Å of the sum of their covalent radii but not across four-membered rings, and their means are over the atoms other than hydrogen. The mean bond length averages each kind of bond's median, and leaves out bonds to hydrogen. The formation energy is from the elements' crystals and molecules, whose runs had their own cutoff and k-meshes, with no correction. The electrons' responses are plain r²SCAN's. The spectrum is of independent electrons on a finer mesh, with the empty bands raised by HSE06's shift. The index is at 633 nm, from ε∞ in a finite field, with that spectrum's dispersion. A defect's absorption can pull a cell's index below √ε∞.", "check_against_measurements": {"summary": "Against measurements on deposited films, at their measured densities, this method's mean error, and its root-mean-square error in a change, were: Young's modulus 15% high and 31% (9 cases, and 4 with no value); index 31% high and 76% (10 cases, and 7 with no value); dielectric constant κ 4% low and 23% (13 cases, and 1 with no value). Over amorphous materials of all sorts, they were 1% high and 2% for 50 bond lengths, and 1% high and 13% for 53 coordination numbers. The index did no better than predicting no change. No formation energy or thermal conductivity was compared.", "properties": {"Young's modulus": {"bar": "missed, with an error in a change of 31%, against a bar of 22% and 143% for predicting no change", "least_change_taken_as_resolved": "37%"}, "dielectric constant κ": {"bar": "missed, with an error in a change of 23%, against a bar of 15% and 40% for predicting no change", "least_change_taken_as_resolved": "27%"}, "mean bond length": {"bar": "missed, with an error in a change of 2.7% among films, against a bar of 2% and 22% for predicting no change", "least_change_taken_as_resolved": "4%"}, "mean coordination number": {"bar": "missed, with an error in a change of 13% (15% among films), against a bar of 10% and 69% for predicting no change", "least_change_taken_as_resolved": "17%"}}, "failed": {"refractive index": "an error in a change of 76%, against a bar of 3.5% and 18% for predicting no change"}}, "atoms_in_the_cell": {"H": 8, "Si": 95}, "density_g_per_cm3": 2.391, "youngs_modulus_gpa": 116.231, "mean_coordination": 4.0, "mean_bond_length_angstrom": 2.329, "formation_energy_ev_per_atom": 0.241, "pressure_gpa": 3.937, "static_dielectric_constant": 17.254, "refractive_index": 4.39, "bulk_modulus_gpa": 85.135, "shear_modulus_gpa": 45.672, "electronic_dielectric_constant": 15.868, "hse06_gap_between_levels_at_gamma_ev": 0.752, "failures": [], "structure_from_the_learned_potential": {"cubic_cell_side_angstrom": 12.295, "positions_angstrom": {"H": [[4.498, 5.855, 9.733], [3.466, 6.896, 1.927], [4.59, 6.422, 11.854], [3.108, 7.871, 12.2], [3.231, 4.92, 10.81], [3.254, 4.857, 8.93], [6.312, 4.49, 0.127], [1.341, 5.776, 9.407]], "Si": [[8.694, 0.931, 1.117], [5.132, 9.639, 11.149], [6.184, 3.349, 8.706], [3.754, 4.993, 5.956], [3.333, 1.35, 2.725], [5.248, 1.928, 1.599], [5.67, 5.612, 8.864], [3.495, 1.709, 10.971], [7.951, 10.596, 3.587], [10.766, 6.108, 1.402], [12.233, 2.35, 11.782], [5.313, 0.671, 12.009], [4.755, 8.93, 3.901], [5.044, 0.014, 8.037], [0.387, 9.391, 0.364], [4.265, 2.072, 8.804], [9.345, 4.157, 4.397], [9.32, 4.377, 0.902], [11.577, 11.674, 2.633], [10.946, 2.517, 5.007], [10.782, 5.803, 3.708], [1.288, 8.382, 3.709], [6.951, 3.123, 6.526], [10.521, 2.344, 1.07], [8.23, 5.022, 6.188], [1.009, 11.516, 0.917], [1.619, 2.923, 2.761], [3.033, 3.861, 7.869], [1.425, 11.252, 5.674], [8.049, 8.541, 8.991], [1.306, 3.808, 0.651], [1.211, 7.25, 9.539], [8.554, 4.979, 11.063], [1.704, 7.716, 11.756], [0.268, 5.565, 5.13], [0.414, 7.741, 5.768], [9.97, 7.958, 3.452], [1.411, 0.55, 11.301], [5.612, 4.636, 3.136], [5.671, 7.433, 11.762], [3.297, 3.877, 11.857], [2.202, 4.841, 4.127], [9.114, 9.599, 0.136], [9.949, 2.613, 8.926], [4.031, 10.491, 9.2], [11.838, 1.851, 2.993], [7.226, 1.703, 2.731], [10.473, 11.165, 9.482], [11.259, 7.727, 9.739], [2.162, 6.567, 2.574], [8.422, 8.929, 5.234], [11.719, 3.69, 10.017], [4.839, 10.942, 0.744], [7.213, 6.682, 10.183], [5.112, 4.115, 0.943], [5.19, 9.821, 5.941], [11.782, 9.184, 2.547], [7.453, 9.904, 10.805], [11.16, 0.686, 8.23], [11.465, 11.103, 4.98], [5.124, 3.356, 5.062], [6.709, 7.628, 1.565], [9.421, 11.176, 1.838], [7.322, 11.952, 7.979], [6.197, 9.809, 2.281], [5.014, 12.1, 5.687], [7.829, 3.956, 2.706], [0.874, 3.301, 8.276], [9.918, 4.678, 7.744], [8.119, 1.064, 6.353], [7.067, 6.965, 5.541], [0.73, 6.043, 0.781], [3.952, 8.765, 7.534], [10.414, 5.584, 9.842], [7.043, 0.227, 4.532], [3.658, 1.495, 4.986], [7.235, 9.762, 7.13], [2.957, 11.446, 2.087], [10.714, 9.056, 5.918], [10.355, 0.573, 6.082], [1.701, 8.361, 7.589], [11.802, 4.003, 6.58], [1.161, 1.034, 7.987], [9.007, 7.672, 1.36], [1.447, 1.273, 5.697], [8.322, 11.84, 10.014], [5.803, 6.853, 3.578], [7.976, 2.944, 10.12], [11.001, 9.581, 11.14], [0.601, 10.37, 7.78], [10.272, 9.172, 8.228], [1.846, 11.533, 9.382], [7.521, 1.121, 11.438], [5.118, 6.769, 6.932], [2.734, 10.104, 3.977]]}}, "structure_relaxed_by_dft": {"cubic_cell_side_angstrom": 12.295, "positions_angstrom": {"H": [[4.5, 5.897, 9.742], [3.457, 6.947, 1.938], [4.558, 6.408, 11.889], [3.067, 7.9, 12.234], [3.223, 4.902, 10.776], [3.321, 4.837, 8.928], [6.303, 4.524, 0.107], [1.375, 5.753, 9.449]], "Si": [[8.704, 0.924, 1.112], [5.083, 9.607, 11.156], [6.16, 3.31, 8.705], [3.762, 5.001, 5.957], [3.365, 1.356, 2.69], [5.28, 1.925, 1.558], [5.663, 5.584, 8.869], [3.483, 1.695, 10.96], [7.955, 10.613, 3.572], [10.737, 6.078, 1.406], [12.225, 2.332, 11.777], [5.316, 0.657, 11.969], [4.788, 8.925, 3.873], [5.035, 12.292, 8.029], [0.344, 9.387, 0.409], [4.228, 2.045, 8.777], [9.32, 4.19, 4.4], [9.309, 4.33, 0.918], [11.602, 11.711, 2.594], [10.906, 2.561, 5.026], [10.768, 5.852, 3.72], [1.285, 8.383, 3.741], [6.944, 3.12, 6.52], [10.558, 2.304, 1.111], [8.214, 5.044, 6.205], [1.008, 11.523, 0.892], [1.668, 2.949, 2.751], [3.025, 3.86, 7.861], [1.548, 11.245, 5.65], [7.98, 8.519, 9.012], [1.3, 3.807, 0.644], [1.228, 7.234, 9.546], [8.559, 4.958, 11.08], [1.671, 7.73, 11.769], [0.27, 5.557, 5.11], [0.441, 7.713, 5.8], [9.953, 8.006, 3.547], [1.395, 0.54, 11.268], [5.595, 4.618, 3.127], [5.643, 7.409, 11.745], [3.291, 3.871, 11.838], [2.226, 4.852, 4.117], [9.067, 9.583, 0.119], [9.949, 2.614, 8.927], [3.997, 10.487, 9.205], [11.906, 1.89, 3.087], [7.24, 1.703, 2.726], [10.468, 11.144, 9.471], [11.265, 7.715, 9.75], [2.147, 6.576, 2.561], [8.427, 8.962, 5.246], [11.717, 3.698, 10.032], [4.846, 10.94, 0.734], [7.213, 6.643, 10.19], [5.108, 4.121, 0.921], [5.176, 9.836, 5.912], [11.782, 9.249, 2.629], [7.391, 9.919, 10.801], [11.161, 0.693, 8.245], [11.548, 11.107, 5.068], [5.112, 3.339, 5.064], [6.718, 7.623, 1.54], [9.442, 11.171, 1.818], [7.323, 11.955, 7.994], [6.224, 9.817, 2.255], [5.015, 12.114, 5.668], [7.815, 3.959, 2.719], [0.859, 3.319, 8.274], [9.911, 4.682, 7.755], [8.13, 1.052, 6.357], [7.068, 6.981, 5.521], [0.7, 6.039, 0.778], [4.001, 8.75, 7.528], [10.413, 5.587, 9.858], [7.05, 0.238, 4.526], [3.634, 1.487, 4.972], [7.217, 9.752, 7.14], [2.96, 11.449, 2.063], [10.802, 9.099, 6.038], [10.367, 0.586, 6.086], [1.766, 8.303, 7.58], [11.795, 4.029, 6.58], [1.145, 1.07, 7.927], [9.023, 7.696, 1.412], [1.412, 1.26, 5.612], [8.329, 11.84, 10.027], [5.8, 6.836, 3.556], [7.974, 2.948, 10.107], [10.983, 9.575, 11.151], [0.672, 10.32, 7.669], [10.171, 9.115, 8.288], [1.811, 11.555, 9.305], [7.523, 1.139, 11.435], [5.141, 6.758, 6.934], [2.766, 10.1, 3.949]]}}, "run_times": ["melt and quenches on learned NEPs in LAMMPS, and an anneal on PET-MAD-S 1.6, 6 runs (103 to 110 atoms): 2,715 to 2,882 s each on 4 vCPUs (Intel Xeon).", "r²SCAN+rVV10 relaxation in VASP, 6 runs (103 to 110 atoms): 167 to 583 s each on 16 vCPUs (AMD EPYC, Intel Xeon).", "r²SCAN response to a field in VASP, 4 runs (103 to 110 atoms): 1,046 to 2,954 s each on 16 vCPUs (AMD EPYC, Intel Xeon).", "r²SCAN+rVV10 force constants in VASP, 4 runs (103 to 110 atoms): 276 to 461 s each on 16 vCPUs (Intel Xeon).", "r²SCAN+rVV10 elastic constants in VASP, 6 runs (103 to 110 atoms): 373 to 828 s each on 16 vCPUs (AMD EPYC, Intel Xeon).", "HSE06 levels in VASP, 4 runs (103 to 110 atoms): 56 to 117 s each on 16 vCPUs (AMD EPYC, Intel Xeon).", "r²SCAN optical spectrum in VASP, 4 runs (103 to 110 atoms): 277 to 757 s each on 16 vCPUs (AMD EPYC)."]}